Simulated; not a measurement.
{"formula": "LiMnH4P4O14", "space_group": "P-1", "property": "refractive index and optical absorption", "method": {"name": "r²SCAN+U+rVV10 by independent particles, moved to HSE06's gap, without excitons, local fields, phonons or spin–orbit coupling", "program": "dft", "known_error": "We have no test on magnets, and in our tests on 54 other crystals with direct gaps over 1.2 eV, it missed the refractive index measured below the gap by 3% on average."}, "notes": ["In a magnet one shift for all transitions is crude, and those within an ion's own shell, which colour many such crystals, are missing. Local fields would lower the index and the absorption most for light polarised perpendicular to its layers. In our tests on four layered semiconductors, that index less the one within the layers was 0.2 to 0.6 too high, so a large birefringence may be half the real one, and a small one many times too small or of the wrong sign.", "The onsets share the error of HSE06's gap. In our tests on 44 magnetic insulators of 3d metals, HSE06 missed the measured gap, mostly an edge of absorption, by 0.7 eV on average, and was usually too wide.", "The remaining notes are on the crystal's structure and ground state.", "In our tests on oxides, the gap in r²SCAN with a U missed measured ones by 0.5 eV on average, and was about as often too wide as too narrow.", "r²SCAN+U+rVV10 can choose the wrong magnetic order, or give one to a crystal that really has none."], "caution": "The crystal's structure or ground state is in some doubt; see the notes after the results.", "values": {"refractive_index_at_long_wavelengths": 1.62, "electronic_permittivity": 2.61, "refractive_index_at_589_nm": 1.63, "refractive_index_at_589_nm_by_polarisation": {"at 55° from b": 1.58, "at 30° from a": 1.66, "at 27° from c": 1.67}, "birefringence_at_long_wavelengths": 0.083, "birefringence_at_589_nm": 0.093, "abbe_number": 51, "onset_of_direct_absorption_at_1_per_μm_eV": 4.52, "onset_above_band_gap_eV": 0.54, "onset_of_direct_absorption_at_10_per_μm_eV": 5.44, "direct_absorption_at_589_nm_per_μm": 0, "efficiency_of_an_ideal_solar_cell_0.5_μm_thick_by_direct_absorption_percent": 0.0}, "structure": {"cell": {"a": 5.317, "b": 6.747, "c": 7.509, "alpha": 85.64, "beta": 100.93, "gamma": 109.61}, "sites": [["Li", "1a", 0, 0, 0], ["Mn", "1e", 0.5, 0.5, 0], ["H", "2i", 0.1361, 0.1846, 0.4482], ["H", "2i", 0.3844, 0.0594, 0.3296], ["P", "2i", 0.0344, 0.6572, 0.7743], ["P", "2i", 0.4126, 0.7522, 0.3134], ["O", "2i", 0.0521, 0.819, 0.6152], ["O", "2i", 0.1056, 0.2993, 0.0833], ["O", "2i", 0.1351, 0.5654, 0.3137], ["O", "2i", 0.3203, 0.6573, 0.8381], ["O", "2i", 0.3135, 0.9422, 0.2398], ["O", "2i", 0.4367, 0.2157, 0.4963], ["O", "2i", 0.4315, 0.295, 0.8179]], "relaxed_in": "r²SCAN+U+rVV10 (U = 1.7 eV on Mn)", "starting_structure": "a calculated one from the Materials Project"}, "ground_state": {"method": "r²SCAN+U+rVV10", "program": "dft", "energy_above_hull_meV_per_atom": 13, "magnetic_order": "antiferromagnetic"}, "notes_on_the_results": {"notes": ["Every transition is moved up by 1.66 eV, which makes the least direct gap 3.99 eV, as in HSE06. That is also its band gap, to within 0.02 eV.", "The transition across r²SCAN+U+rVV10's least direct gap is forbidden or nearly so: its Kane energy 2|p|²/m is under 0.01 eV. No transition at that point up to 3.0 eV higher has a mean Kane energy of 1 eV.", "Direct absorption that is under 1 per μm, but can still matter in a thick piece, begins at the least direct gap of 3.99 eV.", "Some polarisation reaches 1 per μm at 4.50 eV, and at 5.93 eV all of them do, a spread of 1.44 eV. The first polarisation lies at 37° from a and the last at 52° from a, 86° apart.", "Up to 11 eV, the mean ε₂, smoothed by 0.1 eV, has 5 peaks, of which the lowest in energy and the most prominent are 0.46 at 4.8 eV, 0.58 at 5.5 eV, 0.73 at 6.8 eV and 1.1 at 8.3 eV.", "The remaining notes are on the crystal's structure and ground state.", "The crystal's relaxation moved far from the starting structure."]}, "run_times": {"this_property": ["HSE06 single point with band energies (48 atoms, 18 k-points, bands at 7 k-points, spin-polarised): 2.0 min on 16 vCPUs (Intel Xeon).", "r²SCAN+U+rVV10 single point with independent-particle optics (48 atoms, 96 k-points, 24-point k-mesh for the optics, 255 bands, k·p interpolation between the k-points, spin-polarised): 2.1 min on 16 vCPUs (Intel Xeon).", "r²SCAN+U+rVV10 single point with independent-particle optics (48 atoms, 96 k-points, 1 k-point for the optics, 73 empty bands, spin-polarised): 2.0 min on 16 vCPUs (Intel Xeon).", "Together these used 97 vCPU-minutes."]}}